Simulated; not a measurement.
{"formula": "La3AuAl3Sn2", "space_group": "P-62m", "property": "Bader charges", "method": {"name": "r²SCAN, with Bader's analysis of the density", "program": "our DFT code", "known_error": "In our tests on over 100 crystals, our DFT code's and VASP's mean charges of an element differed by 0.01 e in the median, and by about 0.3 e at most, in perchlorates, where our DFT code's match a calculation with all the electrons."}, "notes": ["A Bader charge is not an oxidation state: in a salt it's usually smaller, and in an alloy it also counts how the atoms share the space.", "Our own script averages the atoms' charges, and gives any maximum of the density on a bond between two like atoms of a non-metal or metalloid to those atoms.", "Electrons between the atoms, as in an electride, count as an atom's unless the density has a maximum there.", "The values leave out spin–orbit coupling."], "values": {"mean_charges_e": {"La": 1.36, "Au": -2.26, "Al": 0.37, "Sn": -1.46}, "mean_basin_volumes_Å3": {"La": 23.9, "Au": 32.0, "Al": 19.0, "Sn": 34.5}}, "structure": {"cell": {"a": 7.634, "c": 4.55}, "sites": [["La", "3f", 0.4, 0, 0], ["Au", "1a", 0, 0, 0], ["Al", "3g", 0.783, 0, 0.5], ["Sn", "2d", "1/3", "2/3", 0.5]], "relaxed_in": "r²SCAN", "starting_structure": "a calculated one from the Alexandria database"}, "ground_state": {"method": "r²SCAN", "program": "our DFT code", "energy_above_hull_meV_per_atom": 113, "magnetic_order": "none"}, "run_times": {"this_property": ["Our DFT code, r²SCAN single point with Bader charges (9 atoms, 539 k-points): 34 s on 4 vCPUs (AMD EPYC)."]}}